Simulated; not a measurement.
{"formula": "Ag2Mo2O7", "space_group": "P-1", "property": "point defect", "of": {"defect": "Sr on Ag's site", "site": ["Ag", "2i", 0.2266, 0.7286, 0.5428]}, "method": {"name": "r²SCAN supercell at one k-point, searched from several starting structures in PBEsol, corrected for its size, and set against HSE06's band edges", "program": "VASP 6.6.1, with our DFT code for the band edges and the permittivity, and pydefect 0.10.1 for the correction"}, "notes": ["Charges from +1 to −1 were calculated, in a supercell of 88 atoms whose images lie 10.0 Å apart. There, at one mean-value k-point, away from Γ, VASP relaxed eleven defect structures with PBEsol, and then, with r²SCAN, the best at each charge that the defect held. A relaxation stops, often at its first step in the second functional, once it is predicted to gain under 4 meV more in the first or 8 meV in the second, and that gain is counted. One that runs out of steps may have up to 50 meV left. The size correction (after Kumagai and Oba) uses a static permittivity of 10 to 24 by axis. Of two sites it is on the one that is lowest at a charge of +1, by 0.20 eV in PBEsol. Its other charges were started only there, and on another site its levels may differ.", "Only the nearest neighbours are listed, so longer bonds may be left out. In such a compound of Mo, HSE06's gap may be too wide as well as too narrow, and the levels' depths err with it. The edges' error also passes into the formation energies of charged states, and of those with a shallow or localised carrier.", "The remaining notes are on the crystal's structure and ground state.", "r²SCAN puts Cu's and Ag's filled d levels too high, so such a compound's gap is typically 0.8 to 1.5 eV too narrow, and can close."], "caution": "Some of these results are doubtful; see the notes after them.", "values": {"host_band_gap_eV": 3.08, "stable_charges": [1, 0], "further_charges_may_be_stable": true, "transition_levels": [{"charges": "+1/0", "above_valence_band_eV": 2.52, "below_conduction_band_eV": 0.56, "kind": "electron localised at the defect"}], "formation_energy_with_fermi_level_at_valence_band_top_eV": {"+1": -0.65, "0": 1.87}, "formation_energy_with_fermi_level_in_mid_gap_eV": 0.89, "growth_for_these_energies": {"chemical_potentials_from_elements_at_0_K_eV": {"Sr": -7.43, "Ag": 0.0}, "in_equilibrium_with": ["elemental Ag", "solid Ag₄Mo₅O₁₇ (structure by analogy)", "solid SrMoO₄ from the Materials Project"]}, "unpaired_electrons": {"+1": 0, "0": 1}, "capture_of_a_carrier": {"charge_before": 0, "captures": "hole", "zero_phonon_line_eV": 2.52, "relaxation_energy_eV": 0.57, "mean_phonon_energy_meV": 73, "huang_rhys_factor": null, "classical_barrier_to_nonradiative_capture_eV": 1.68, "emission_peak_if_radiative_eV": 1.95, "emission_width_at_300_K_eV": 0.51}}, "structure": {"cell": {"a": 6.07, "b": 7.523, "c": 7.672, "alpha": 111.51, "beta": 92.5, "gamma": 113.14}, "sites": [["Ag", "2i", 0.2061, 0.2135, 0.2255], ["Ag", "2i", 0.2266, 0.7286, 0.5428], ["Mo", "2i", 0.2408, 0.7295, 0.0433], ["Mo", "2i", 0.3293, 0.3247, 0.7472], ["O", "2i", 0.075, 0.3789, 0.8928], ["O", "2i", 0.1388, 0.7502, 0.8383], ["O", "2i", 0.1669, 0.0537, 0.6667], ["O", "2i", 0.2501, 0.3902, 0.5647], ["O", "2i", 0.3571, 0.6409, 0.2682], ["O", "2i", 0.374, 0.9904, 0.2174], ["O", "2i", 0.4955, 0.3347, 0.0329]], "relaxed_in": "r²SCAN", "starting_structure": "a measured one from the Crystallography Open Database"}, "ground_state": {"method": "r²SCAN", "program": "our DFT code", "energy_above_hull_meV_per_atom": 0, "magnetic_order": "none"}, "notes_on_the_results": {"notes": ["Aligned by the mean electrostatic potential, HSE06's valence-band top lies 0.75 eV below r²SCAN's, and its conduction-band bottom 0.34 eV above r²SCAN's, whose gap is 2.00 eV with the supercell's settings. Unless it is said below, a deep level stays put while those edges move, so its depth changes by that edge's shift.", "At the level (+1/0) the electron is localised on a single Mo (one with 6 O neighbours). Its energy is taken from the orbital that it fills, in the distorted cell with that orbital empty, since r²SCAN would spread it out, and moves with the conduction-band bottom from r²SCAN to HSE06. It isn't known whether the defect can turn negative, since no starting structure put a second electron into the first one's distortion.", "At a charge of +1, it has 6 O at 2.38 to 2.56 Å, where Ag had 6 O at 2.24 to 2.67 Å. At a charge of 0 the defect has the localised electron. 60% of its orbital is on one Mo, with 10% on one O nearby. The Mo's 6 bonds to O, of 1.73 to 2.23 Å, change by between −0.04 and +0.10 Å.", "By these energies the crystal can't form from O₂ at 1000 K and 1 bar (−1.10 eV for O), so the growth that needs the least of that gas is taken, whether or not it is the best.", "At a charge of 0 the defect can capture a hole from the valence-band top, which frees 2.52 eV. The atoms then move, by 3.8 amu^½ Å in mass-weighted distance, and give 0.57 eV to phonons, so the emission peaks at 1.95 eV. Of that relaxation, 0.20 eV is the correction for the cell's size, mostly for the ions' polarisation beyond it. The motion and its forces are only those within the cell. By the forces that set off that motion, the phonons' mean energy is 73 meV, and so the Huang–Rhys factor is 7.8. That makes the band 0.48 eV wide at half its height in the cold, and 0.51 eV at 300 K. The two states' parabolas cross 1.7 eV up, which is the classical barrier to capture without light. Any error in HSE06's gap passes into these energies. Stiff modes rule the phonons' mean energy, and far softer ones the atoms' motion, so that Huang–Rhys factor can't be trusted. The hole is taken from its band's edge, though by this method it first traps itself in this crystal, by 0.35 eV, which would lower the zero-phonon line by as much. In our tests in GaN, this method's emission peaks were 0.15 to 0.9 eV too low.", "At a charge of −1 the extra electrons spread widely from each of the search's usual starting structures that settled in PBEsol, whose conduction band lies too low. So four distorted starting structures were relaxed again at a k-point where that band lies 0.22 eV higher. None gave a settled structure with those electrons localised in the gap. A DX centre isn't ruled out.", "By this method an electron also traps itself in the perfect crystal, by 0.28 eV, so no more than the rest of its depth binds it to the defect.", "With the Fermi level less than 0.65 eV above the valence-band top its energy is below zero, so it would form until it had pushed the Fermi level back.", "Another form of this crystal is 2 meV per atom lower, so this one may be unstable to a distortion that this supercell can't hold."], "on_the_method": {"known_error": "Twenty donors' levels were 0.15 eV from measured ones on average, but the seven deeper than 0.1 eV were 0.4 off and the worst 1.4; formation energies were 0.5 eV off for Schottky and Frenkel pairs, nearly all in halides, and a like calculation of neutral oxygen vacancies was 0.8 eV off."}}, "run_times": {"this_property": ["Our DFT code, r²SCAN single point (22 atoms, 36 k-points): 15 s on 4 vCPUs (AMD EPYC).", "Our DFT code, HSE06 single point with band energies (22 atoms, 36 k-points, bands at 2 k-points): 2.8 min on 16 vCPUs (AMD EPYC).", "Our DFT code, r²SCAN single point with band energies (22 atoms, 64 k-points, bands at 4 k-points): 10 s on 16 vCPUs (AMD EPYC).", "Our DFT code, r²SCAN DFPT Γ-point phonons, permittivity and Born charges with their ground state (22 atoms, 64 k-points, further k-points of its own for the field's response): 92 s on 16 vCPUs (AMD EPYC).", "pydefect, finite-size charge corrections, 17 runs: 2 to 5 s each on 4 vCPUs, summing to 59 s.", "Its runs, timed or not, include those on the perfect crystal, and any on an element, but not those behind its hull of competing phases."]}}